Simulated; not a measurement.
{"formula": "C12H24Ba2Cl2N4NiO18", "space_group": "P-1", "property": "Bader charges", "method": {"name": "r²SCAN+U+rVV10 (U = 2.4 eV on Ni), with Bader's analysis of the density", "program": "our DFT code", "known_error": "In our tests on over 100 crystals, our DFT code's and VASP's mean charges of an element differed by 0.01 e in the median, and by about 0.3 e at most, in perchlorates, where our DFT code's match a calculation with all the electrons."}, "notes": ["Sites are numbered by element in the order of the structure's list, and are given only where an element's atoms differ by 0.05 e or more.", "A Bader charge is not an oxidation state: in a salt it's usually smaller, and in an alloy it also counts how the atoms share the space.", "Our own script averages the atoms' charges, and gives any maximum of the density on a bond between two like atoms of a non-metal or metalloid to those atoms.", "The remaining notes are on the crystal's structure and ground state.", "In our tests on oxides of divalent Mn or Ni, the gap in r²SCAN with a U was mostly too narrow, by up to 1.8 eV.", "r²SCAN+U+rVV10 can choose the wrong magnetic order, or give one to a crystal that really has none."], "caution": "The crystal's structure or ground state is in some doubt; see the notes after the results.", "structure": {"cell": {"a": 6.456, "b": 7.447, "c": 14.065, "alpha": 97.26, "beta": 96.48, "gamma": 93.82}, "sites": [["Ba", "2i", 0.2679, 0.1574, 0.5947], ["Ni", "1a", 0, 0, 0], ["C", "2i", -0.0029, 0.0194, 0.2022], ["C", "2i", 0.2097, 0.1026, 0.1893], ["C", "2i", 0.3354, 0.1725, 0.3714], ["C", "2i", 0.3565, 0.1817, 0.2661], ["C", "2i", 0.4275, 0.1902, 0.0819], ["C", "2i", 0.4329, 0.7229, 0.8413], ["O", "2i", 0.0461, 0.9833, 0.7145], ["O", "2i", 0.1104, 0.7415, 0.9961], ["O", "2i", 0.1215, 0.8035, 0.5129], ["O", "2i", 0.1241, 0.0377, 0.8754], ["O", "2i", 0.1484, 0.5203, 0.6331], ["O", "2i", 0.2857, 0.3119, 0.4209], ["O", "2i", 0.3538, 0.6404, 0.3827], ["O", "2i", 0.3817, 0.0296, 0.4033], ["O", "2i", 0.4356, 0.2225, 0.7885], ["N", "2i", 0.2492, 0.1065, 0.0983], ["N", "2i", 0.4682, 0.7284, 0.7503], ["H", "2i", 0.0359, 0.6526, 0.9439], ["H", "2i", 0.0959, 0.7075, 0.5525], ["H", "2i", 0.0441, 0.521, 0.6777], ["H", "2i", 0.0947, 0.6886, 0.0558], ["H", "2i", 0.212, 0.7523, 0.466], ["H", "2i", 0.2696, 0.5964, 0.6705], ["H", "2i", 0.2849, 0.6438, 0.3178], ["H", "2i", 0.2912, 0.6464, 0.8527], ["H", "2i", 0.3301, 0.5116, 0.3938], ["H", "2i", 0.3434, 0.1756, 0.8316], ["H", "2i", 0.4573, 0.1899, 0.0076], ["H", "2i", 0.4472, 0.7034, 0.1741], ["Cl", "2i", 0.0981, 0.5468, 0.175]], "relaxed_in": "r²SCAN+U+rVV10 (U = 2.4 eV on Ni)", "starting_structure": "a measured one from the Crystallography Open Database"}, "values": {"mean_charges_e": {"Ba": 1.72, "Ni": 1.35, "C": 0.99, "O": -1.26, "N": -1.3, "H": 0.53, "Cl": -0.76}, "charges_of_unlike_sites_e": {"C1": 1.78, "C2": 0.56, "C3": 1.83, "C4": 0.59, "C5": 0.57, "C6": 0.59, "O1": -1.27, "O2": -1.23, "O3": -1.28, "O4": -1.25, "O5": -1.24, "O6": -1.27, "O7": -1.26, "O8": -1.28, "O9": -1.24, "H1": 0.61, "H2": 0.63, "H3": 0.59, "H4": 0.61, "H5": 0.64, "H6": 0.62, "H7": 0.6, "H8": 0.12, "H9": 0.65, "H10": 0.62, "H11": 0.11, "H12": 0.59}, "mean_basin_volumes_Å3": {"Ba": 24.2, "Ni": 9.0, "C": 7.4, "O": 17.5, "N": 13.6, "H": 2.7, "Cl": 34.0}}, "ground_state": {"method": "r²SCAN+U+rVV10", "program": "our DFT code", "energy_above_hull_meV_per_atom": 126, "magnetic_order": "ferromagnetic", "kind_of_order_is_decided_in_this_method": false}, "notes_on_the_results": {"notes": ["The basins leave out 2% of the cell, where the density is under 0.001 electrons per bohr³.", "The remaining notes are on the crystal's structure and ground state.", "Its volume ends 5% smaller than in the measured structure from which it began. The calculation leaves out thermal and zero-point expansion.", "The magnetic order is undecided, since the lowest states are too close to rank with confidence."]}, "run_times": {"this_property": ["Our DFT code, r²SCAN+U+rVV10 single point with Bader charges (63 atoms, 96 k-points, spin-polarised): 5.2 min on 16 vCPUs (Intel Xeon)."]}}